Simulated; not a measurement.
{"formula": "AgMg2InS4", "space_group": "I-42m", "property": "point defect", "of": {"defect": "N on S's site"}, "method": {"name": "DD-RSH-CAM supercell at one k-point, with the atoms held where r²SCAN left them after a search in PBEsol, and corrected for its size", "program": "VASP 6.6.1, with our DFT code for the band gap and the permittivities, and pydefect 0.10.1 for the correction", "known_error": "Four deep acceptors' levels were 0.4 to 1.2 eV deeper than measured."}, "notes": ["Charges from +3 to −1 were calculated, in a supercell of 48 atoms whose images lie 10.8 Å apart. There, at one mean-value k-point, away from Γ, VASP relaxed 16 defect structures with PBEsol, and then, with r²SCAN, the best at each charge that the defect held. A relaxation stops, often at its first step in the second functional, once it is predicted to gain under 4 meV more in the first or 8 meV in the second, and that gain is counted. One that runs out of steps may have up to 50 meV left. The size correction (after Kumagai and Oba) uses a static permittivity of 7.4 to 7.6 by axis.", "Only the nearest neighbours are listed, so longer bonds may be left out.", "The remaining notes are on the crystal's structure and ground state.", "r²SCAN puts Cu's and Ag's filled d levels too high, so such a compound's gap is typically 0.6 to 1.1 eV too narrow, and can close."], "caution": "Some of these results are doubtful; see the notes after them.", "values": {"host_band_gap_eV": 3.61, "stable_charges": null, "transition_levels": [{"charges": "+2/0", "above_valence_band_eV": null, "below_conduction_band_eV": null}, {"charges": "0/-1", "above_valence_band_eV": 1.65, "below_conduction_band_eV": 1.96}]}, "structure": {"cell": {"a": 5.797, "c": 11.238}, "sites": [["Ag", "2a", 0, 0, 0], ["Mg", "4d", 0, 0.5, 0.25], ["In", "2b", 0, 0, 0.5], ["S", "8i", 0.2429, 0.2429, 0.3698]], "relaxed_in": "r²SCAN", "starting_structure": "a calculated one from the Alexandria database"}, "ground_state": {"method": "r²SCAN", "program": "our DFT code", "energy_above_hull_meV_per_atom": 15, "magnetic_order": "none"}, "notes_on_the_results": {"notes": ["VASP then ran DD-RSH-CAM on six of the defect's structures and on the perfect cell, with the atoms held. Those are the states that were stable in r²SCAN or might become so, and the hybrid hasn't tested any other charge. The valence-band top is the perfect cell's highest level, moved by r²SCAN's step from its k-point to the true top, and the gap of 3.6 eV is DD-RSH-CAM's by our DFT code. DD-RSH-CAM's share of exact exchange falls from 100% at short range to 21% at long range, which is the inverse of the crystal's electronic permittivity, and is half way between at 0.4 Å.", "The study in r²SCAN has these doubts. The closed shell at a charge of +1 came out unstable beside a stable open one, from whose structure it wasn't started. So a lower form or spin of it may have been missed, and its energy and levels aren't settled. The hybrid ran only on its structures, so a level beside a charge of +1 isn't settled here either.", "As the Fermi level rises through the gap, the defect's charge seems to go from +2 to 0, then −1. (+2/0) isn't settled, and came out 0.76 eV above the valence-band top and 2.85 eV below the conduction-band bottom. It takes more than one electron at once (negative U), and there the charge +1 lies 0.41 eV higher. (0/−1) lies 1.65 eV above the valence-band top and 1.96 eV below the conduction-band bottom.", "Counting from the valence-band top, the study from r²SCAN's energies, in HSE06's gap of 2.8 eV, has (+2/0) unsettled at 0.04 eV; (0/−1) at 1.10 eV. That puts (0/−1) 1.72 eV below HSE06's conduction-band bottom. That study's energy at a charge of 0 isn't plain r²SCAN's, whose self-interaction tends to spread a carrier. The trapped hole's energy is taken from its orbital, as calculated in the same structure without that carrier. Not all of that study's levels are settled.", "At a charge of −1, it has 2 Mg at 2.02 Å, 1 In at 2.09 Å and 1 Ag at 2.25 Å, where S had 2 Mg at 2.45 Å, 1 In at 2.47 Å and 1 Ag at 2.57 Å. At a charge of 0, with one unpaired electron and 72% of the atoms' spin on one N, it has 2 Mg at 2.09 Å, 1 In at 2.14 Å and 1 Ag at 2.30 Å, where S had 2 Mg at 2.45 Å, 1 In at 2.47 Å and 1 Ag at 2.57 Å. At a charge of +2, with one unpaired electron and 69% of the atoms' spin on one N, it has 1 S at 1.68 Å, 2 Mg at 2.12 to 2.17 Å and 1 Ag at 2.46 Å, where S had 2 Mg at 2.45 Å, 1 In at 2.47 Å and 1 Ag at 2.57 Å (of which 1 In is now 4.67 Å away), and lies 1.4 Å off the site, and one S atom has moved 1.0 Å towards the defect's site.", "At a charge of +2, DD-RSH-CAM leaves a force of 0.9 eV/Å, net of any in the perfect cell, on an atom, so that state might gain up to some tenths of an eV by relaxing. With self-interaction taken out, the study in r²SCAN traps a hole 1.10 eV from the valence-band top, at a charge of 0. Methods can differ by half an eV or more on such a carrier, even on one structure."]}, "run_times": {"this_property": ["Our DFT code, r²SCAN DFPT permittivity and Born charges with their ground state (8 atoms, 75 k-points, further k-points of its own for the field's response): 34 s on 4 vCPUs (AMD EPYC).", "Our DFT code, RPA@r²SCAN dielectric matrix at one q-point with its ground state (8 atoms, 4 k-points, 788 empty bands, 150 eV screening cutoff): 19 s on 16 vCPUs (AMD EPYC).", "Our DFT code, DD-RSH-CAM single point (8 atoms, 75 k-points): 38 s on 16 vCPUs (AMD EPYC).", "Our DFT code, r²SCAN single point (8 atoms, 75 k-points): 7 s on 4 vCPUs (AMD EPYC).", "Our DFT code, HSE06 single point (8 atoms, 75 k-points): 27 s on 16 vCPUs (AMD EPYC).", "Our DFT code, r²SCAN single point with band energies (8 atoms, 5×5×5 k-mesh, bands at 4 k-points): 8 s on 4 vCPUs (AMD EPYC).", "Our DFT code, r²SCAN DFPT Γ-point phonons, permittivity and Born charges with their ground state (8 atoms, 75 k-points, further k-points of its own for the field's response): 19 s on 16 vCPUs (AMD EPYC).", "pydefect, finite-size charge corrections, 26 runs: 2 to 4 s each on 4 vCPUs (AMD EPYC), summing to 63 s.", "Its runs, timed or not, include those on the perfect crystal, and the semilocal search for the defect's structures."]}}